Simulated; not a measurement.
{"formula": "La4Bi3", "space_group": "I-43d", "property": "orbital make-up of the electronic states", "method": {"name": "r²SCAN+rVV10, with Löwdin's projections of the states", "program": "our DFT code", "known_error": "In our tests on 61 crystals, our DFT code and VASP agreed within 0.05 eV on a centre and 1 point on a share nine times in ten, but another choice of orbitals often changes a share by 10 to 60% of itself, and typically moves a centre by 0.1 eV, or by 0.3 for an early metal's d and 0.7 for a metal's p."}, "notes": ["Our DFT code projects the states on free atoms' orbitals, made orthogonal by Löwdin's method, and our own script averages over energy, so counts and shares are approximate.", "A shell's centre is the mean energy of the middle 80% of its filled states, over all its element's atoms, and its marks are the means around their 10% and 90% points. Its count includes its share of the bonds, so a formally empty shell has one too.", "Energies are from the Fermi level, and states are counted down to −12 eV, or −17 for La 5d, Bi 6s and Bi 6p. A shell may have gaps between its marks, so its centre is a mean and needn't be a level. Weight in a distant band can pull a mark far out, and the centre too.", "Densities of states are of both spins, and are converged to about 5%, except beside narrow peaks and in dips. Those at the Fermi level are averaged over about 0.1 eV, so beside a steep edge they take in its tail.", "The rest of the states lies in shells that aren't named, such as most elements' outer s, or in no orbital, as between the atoms. Most metals' empty p shells aren't projected on, so their neighbours' counts and shares take in part of that weight.", "The d shell of La is wide enough to take in part of the neighbours' states, so its weight in the filled states and at the Fermi level can be too high.", "The f shell of La is empty in the free atom, so its count is mixed in from other states, and its weight in the filled states and at the Fermi level depends much on the projection.", "These states are calculated without spin–orbit coupling, which would split Bi 6p."], "caution": "The crystal's structure or ground state is in some doubt; see the notes after the results.", "values": {"filled_shells": {"La 5d": {"electrons_per_atom": 2.1, "centre_eV": -2.06, "lower_mark_eV": null, "upper_mark_eV": -0.3}, "La 4f": {"electrons_per_atom": 0.1, "centre_eV": -1.65, "lower_mark_eV": -3.9, "upper_mark_eV": -0.2}, "Bi 6s": {"electrons_per_atom": 1.6, "centre_eV": -10.96, "lower_mark_eV": -11.2, "upper_mark_eV": -10.8}, "Bi 6p": {"electrons_per_atom": 3.6, "centre_eV": -2.54, "lower_mark_eV": -3.6, "upper_mark_eV": -1.7}}, "states_at_the_fermi_level_per_eV_per_atom": 0.68, "mean_states_per_eV_per_atom_in_ranges_from_the_fermi_level": {"−1.5 to 0 eV": 0.32, "−0.3 to 0 eV": 0.55, "0 to 0.3 eV": 0.94, "0 to 1.5 eV": 1.72}, "shares_at_the_fermi_level_percent": {"La 5d": 83, "La 4f": 7, "Bi 6p": 4, "the rest": 6}, "states_at_the_fermi_level_per_eV_per_atom_of_its_element": {"La 5d": 0.99, "La 4f": 0.078, "Bi 6s": 0.007, "Bi 6p": 0.071}}, "structure": {"cell": {"a": 9.86}, "sites": [["La", "16c", 0.0707, 0.0707, 0.0707], ["Bi", "12a", 0.375, 0, 0.25]], "relaxed_in": "r²SCAN+rVV10", "starting_structure": "a calculated one from the Materials Project"}, "ground_state": {"method": "r²SCAN+rVV10", "program": "our DFT code", "energy_above_hull_meV_per_atom": 16, "magnetic_order": "ferromagnetic"}, "notes_on_the_results": {"notes": ["Part of La 5d lies far down, among the s bands, which pull its lower mark down to −6.3 eV, so that isn't given as a value.", "Within 1.5 eV of the Fermi level the density of states, per eV and atom and averaged over about 0.1 eV, is highest (5.79) at the upper end of that range. Within 1.5 eV of the Fermi level it is lowest (0.006) at −1.00 eV.", "The remaining notes are on the crystal's structure and ground state.", "DFT often gives a metal weak moments that the real one lacks, so this one's may not be real."]}, "run_times": {"this_property": ["Our DFT code, r²SCAN+rVV10 single point with density of states (14 atoms, 5×5×5 k-mesh, 10×10×10 k-mesh for the density of states, spin-polarised): 2.1 min on 16 vCPUs (AMD EPYC)."]}}